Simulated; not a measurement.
{"formula": "SrCu2F6", "space_group": "C2/m", "property": "relaxed structure and formation energy", "method": {"name": "r²SCAN", "program": "dft", "known_error": "On oxides and halides in our tests, it missed measured formation enthalpies by 0.07 eV per atom and volumes by 1% on average. Its competing phases and elements may have used any of our builds. Put on one zero, their energies agreed within 0.13 meV per atom in nine of ten, but about one magnetic run in fifty ended in another state."}, "notes": ["A learned potential took the relaxation's first steps, and DFT finished it. No distortion of lower symmetry was looked for, except any that an order of spins or orbitals brings, so the crystal may be unstable against one.", "The hull is built from a list of measured and predicted phases of these elements, in the same method. Most of those were relaxed by a learned potential and then loosely by DFT, which in a few left the potential's cell as it was.", "In our tests the cohesive energies of 22 transition metals missed by 0.4 eV per atom on average, and a compound carries its elements' errors in proportion.", "A label such as F1 counts that element's sites, in the structure's order.", "The formation energy is relative to fcc Sr (ferromagnetic in r²SCAN, unlike the real metal; the moments lower that metal by about 8 meV per Sr atom), fcc Cu and F₂ molecules.", "Our list of phases has no other structure of this formula, so none was compared.", "Its gap is called direct or indirect in the zone of the magnetic cell, which is twice as large as the crystal's primitive cell and folds its bands.", "r²SCAN can choose the wrong magnetic order, or give one to a crystal that really has none."], "caution": "Some of these results are doubtful; see the notes after them.", "values": {"formation_energy_eV_per_atom": -2.606, "energy_above_hull_meV_per_atom": 41, "cohesive_energy_eV_per_atom": 4.26, "band_gap_eV": 1.55, "gap_is_direct": true, "least_direct_gap_eV": 1.55, "density_g_per_cm3": 4.24, "volume_Å3_per_atom": 14.31, "magnetic_order": "antiferromagnetic", "kind_of_order_is_decided_in_this_method": true, "net_moment_μB_per_formula_unit": 0.0, "dimensions_of_bonding": 3, "is_polar": false, "nearest_neighbours_Å": {"Cu–F": 1.89, "Sr–F": 2.42}, "neighbours": {"Sr": "6 F (4 at 2.42 and 2 at 2.47 Å) [SrF₆ octahedron, angles 84 to 96°]", "Cu": "6 F (2 at 1.89, 2 at 1.95 and 2 at 2.31 Å) [CuF₆ octahedron, uneven bonds, angles 81 to 95°]", "F1": "2 Cu at 1.95 Å (99° apart) and 1 Sr at 2.47 Å", "F2": "2 Cu at 1.89 and 2.31 Å and 1 Sr at 2.42 Å"}, "shortest_distances_of_other_pairs_Å": {"Cu–Cu": 2.96, "Sr–Cu": 3.9}, "lowest_mixture_of_other_formulas": [{"formula": "SrCuF4", "space_group": "I4/mcm", "share_of_atoms": 0.667, "formation_energy_eV_per_atom": -3.055, "structure_is_from": "the Materials Project"}, {"formula": "CuF2", "space_group": "P2_1/c", "share_of_atoms": 0.333, "formation_energy_eV_per_atom": -1.833, "structure_is_from": "the Materials Project"}], "energy_above_that_mixture_meV_per_atom": 41}, "structure": {"cell": {"a": 5.653, "b": 8.763, "c": 5.216, "beta": 94.78}, "sites": [["Sr", "2a", 0, 0, 0], ["Cu", "4h", 0, 0.3312, 0.5], ["F", "4i", 0.3678, 0, 0.2924], ["F", "8j", 0.1607, 0.1857, 0.7176]], "relaxed_in": "r²SCAN", "before_relaxation": {"source": "a calculated one from the Alexandria database", "space_group": "P-31m", "cell": {"a": 5.422, "c": 5.12}, "sites": [["Sr", "1a", 0, 0, 0], ["Cu", "2d", "1/3", "2/3", 0.5], ["F", "6k", 0.3667, 0, 0.2859]]}}, "notes_on_the_results": {"notes": ["The crystal's relaxation began in space group P-31m with 9 atoms in the primitive cell, and didn't keep that symmetry.", "Through its 6 F, Sr shares corners with 12 Cu. Through its 6 F, Cu shares edges with 3 Cu, and corners with 6 Sr.", "Without a U, the gap in r²SCAN of a compound with moments on an open d shell can be several times too narrow."]}, "run_times": {"relaxation_and_ground_state": ["The learned potential PET-MAD, first guess at the structure, which DFT may not use (9 atoms): 17 s on 4 vCPUs (AMD EPYC).", "r²SCAN single point, 9 runs (9 atoms): from 8 s (252 k-points, light settings) to 15 s (150 k-points, spin-polarised, light settings) on 4 vCPUs (AMD EPYC), summing to 98 s.", "r²SCAN single point, 15 runs (spin-polarised): from 6 s (18 atoms, 144 k-points, light settings) to 39 s (36 atoms, 72 k-points, light settings) on 16 vCPUs (AMD EPYC), summing to 4.3 min.", "r²SCAN relaxation, 8 runs (spin-polarised): from 9 s (9 atoms, 392 k-points, 5 steps) to 40 s (36 atoms, 40 k-points, 10 steps) on 16 vCPUs (AMD EPYC), summing to 2.6 min.", "r²SCAN single point (9 atoms, 252 k-points, spin-polarised, light settings): 34 s on 4 vCPUs (AMD EPYC).", "r²SCAN single point (18 atoms, 144 k-points, spin-polarised, light settings): 7 s on 16 vCPUs (AMD EPYC).", "r²SCAN single point with band energies, 2 runs (18 atoms, 150 k-points, spin-polarised): 18 s (bands at 5 k-points) and 24 s (bands at 95 k-points) on 16 vCPUs (AMD EPYC).", "Together these used 2.2 vCPU-hours."]}}